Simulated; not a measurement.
{"formula": "Y3PtN", "space_group": "Cmcm", "property": "relaxed structure and formation energy", "method": {"name": "r²SCAN", "program": "dft", "known_error": "On compounds other than oxides and halides in our tests, it missed measured formation enthalpies by 0.06 eV per atom and volumes by 1.6% on average. Its competing phases and elements may have used any of our builds. Put on one zero, their energies agreed within 0.13 meV per atom in nine of ten, but about one magnetic run in fifty ended in another state."}, "notes": ["A learned potential took the relaxation's first steps, and DFT finished it. No distortion of lower symmetry was looked for, except any that an order of spins or orbitals brings, so the crystal may be unstable against one.", "The values with spin–orbit coupling rest on a further run, with no atom moved and the spins started along c. All the others leave it out.", "The hull is built from a list of measured and predicted phases of these elements, in the same method. Most of those were relaxed by a learned potential and then loosely by DFT, which in a few left the potential's cell as it was.", "In our tests the cohesive energies of 22 transition metals missed by 0.4 eV per atom on average, and a compound carries its elements' errors in proportion.", "The states at the Fermi level are averaged over about 0.1 eV.", "A label such as Y1 counts that element's sites, in the structure's order.", "The formation energy is relative to hcp Y (ferromagnetic in r²SCAN, unlike the real metal; the moments lower that metal by about 40 meV per Y atom), fcc Pt and N₂ molecules.", "Our list of phases has no other structure of this formula, so none was compared.", "r²SCAN can give a metal moments that are too large, or that the real one lacks, and can choose the wrong order."], "caution": "Some of these results are doubtful; see the notes after them.", "structure": {"cell": {"a": 3.626, "b": 12.434, "c": 9.211}, "sites": [["Y", "4c", 0, 0.0616, 0.25], ["Y", "8f", 0, 0.3712, 0.0605], ["Pt", "4c", 0, 0.7451, 0.25], ["N", "4a", 0, 0, 0]], "relaxed_in": "r²SCAN", "before_relaxation": {"source": "a calculated one from the Alexandria database", "space_group": "Cmcm", "cell": {"a": 3.641, "b": 12.46, "c": 9.241}, "sites": [["Y", "4c", 0, 0.0599, 0.25], ["Y", "8f", 0, 0.3711, 0.0595], ["Pt", "4c", 0, 0.7463, 0.25], ["N", "4a", 0, 0, 0]]}}, "values": {"formation_energy_eV_per_atom": -1.288, "energy_above_hull_meV_per_atom": 94, "cohesive_energy_eV_per_atom": 5.85, "band_gap_eV": 0.0, "states_at_fermi_level_per_eV_per_atom": 0.55, "unenhanced_sommerfeld_coefficient_mJ_per_K2_per_mol_of_atoms": 1.3, "density_g_per_cm3": 7.61, "volume_Å3_per_atom": 20.76, "magnetic_order": "ferromagnetic", "kind_of_order_is_decided_in_this_method": false, "net_moment_μB_per_formula_unit": 0.4, "formation_energy_with_spin_orbit_eV_per_atom": -1.283, "band_gap_with_spin_orbit_eV": 0.0, "dimensions_of_bonding": 3, "is_polar": false, "nearest_neighbours_Å": {"Y–N": 2.43, "Y–Pt": 2.91}, "neighbours": {"Y1": "2 N at 2.43 Å (143° apart), 2 Pt at 2.91 Å and 10 Y (4 at 3.45, 4 at 3.49 and 2 at 3.63 Å)", "Y2": "2 N at 2.48 Å (94° apart), 3 Pt (2 at 2.96 and 1 at 3.20 Å) and 10 Y at 3.39 to 3.69 Å", "Pt": "8 Y (2 at 2.91, 4 at 2.96 and 2 at 3.20 Å)", "N": "6 Y (2 at 2.43 and 4 at 2.48 Å) [NY₆ octahedron, angles 86 to 94°]"}, "shortest_distances_of_other_pairs_Å": {"Pt–Pt": 3.63}, "lowest_mixture_of_other_formulas": [{"formula": "Y2Pt", "space_group": "Pnma", "share_of_atoms": 0.6, "formation_energy_eV_per_atom": -0.998, "structure_is_from": "the Materials Project"}, {"formula": "YN", "space_group": "Fm-3m", "share_of_atoms": 0.4, "formation_energy_eV_per_atom": -1.959, "structure_is_from": "the Materials Project"}], "energy_above_that_mixture_meV_per_atom": 94}, "notes_on_the_results": {"notes": ["The magnetic order is undecided, since no order with opposed spins was tried.", "Its states at the Fermi level have no value with spin–orbit coupling, since the ground state and the further runs with it and without it don't all have the same net moment, which may or may not be the coupling's doing."]}, "run_times": {"relaxation_and_ground_state": ["The learned potential PET-MAD, first guess at the structure, which DFT may not use (10 atoms): 13 s on 4 vCPUs (Intel Xeon).", "r²SCAN single point, 5 runs (10 atoms): from 9 s (160 k-points, light settings) to 25 s (432 k-points) on 4 vCPUs, summing to 96 s.", "r²SCAN single point (10 atoms, 432 k-points, spin-polarised): 25 s on 16 vCPUs (AMD EPYC).", "r²SCAN relaxation, 2 runs (10 atoms, 180 k-points): 10 s (5 steps) and 24 s (spin-polarised, 6 steps) on 16 vCPUs (AMD EPYC).", "r²SCAN single point with band energies (10 atoms, 432 k-points, bands at 209 k-points, spin-polarised): 30 s on 16 vCPUs (AMD EPYC).", "r²SCAN single point with density of states (10 atoms, 96 k-points, 768-point k-mesh for the density of states, spin-polarised): 19 s on 16 vCPUs (AMD EPYC).", "r²SCAN+SOC single point with density of states (10 atoms, 96 k-points, 768-point k-mesh for the density of states): 55 s on 16 vCPUs (AMD EPYC).", "Together these used 51 vCPU-minutes."]}}